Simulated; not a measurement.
{"formula": "La5NiAg2", "space_group": "Pbam", "property": "Bader charges", "method": {"name": "r²SCAN, with Bader's analysis of the density", "program": "our DFT code", "known_error": "In our tests on over 100 crystals, our DFT code's and VASP's mean charges of an element differed by 0.01 e in the median, and by about 0.3 e at most, in perchlorates, where our DFT code's match a calculation with all the electrons."}, "notes": ["Sites are numbered by element in the order of the structure's list, and are given only where an element's atoms differ by 0.05 e or more.", "A Bader charge is not an oxidation state: in a salt it's usually smaller, and in an alloy it also counts how the atoms share the space.", "Our own script averages the atoms' charges, and gives any maximum of the density on a bond between two like atoms of a non-metal or metalloid to those atoms.", "Electrons between the atoms, as in an electride, count as an atom's unless the density has a maximum there."], "caution": "The crystal's structure or ground state is in some doubt; see the notes after the results.", "values": {"mean_charges_e": {"La": 0.99, "Ni": -1.64, "Ag": -1.65}, "charges_of_unlike_sites_e": {"La1": 0.81, "La2": 1.19, "La3": 0.87}, "mean_basin_volumes_Å3": {"La": 28.9, "Ni": 26.6, "Ag": 35.8}}, "structure": {"cell": {"a": 9.356, "b": 12.773, "c": 4.06}, "sites": [["La", "2a", 0, 0, 0], ["La", "4g", 0.1518, 0.2918, 0], ["La", "4h", 0.1709, 0.567, 0.5], ["Ni", "2c", 0, 0.5, 0], ["Ag", "4h", 0.0722, 0.8228, 0.5]], "relaxed_in": "r²SCAN", "starting_structure": "a calculated one from the Alexandria database"}, "ground_state": {"method": "r²SCAN", "program": "our DFT code", "energy_above_hull_meV_per_atom": 33, "magnetic_order": "ferromagnetic", "kind_of_order_is_decided_in_this_method": false}, "notes_on_the_results": {"notes": ["The remaining notes are on the crystal's structure and ground state.", "The magnetic order is undecided, since the lowest states are too close to rank with confidence. DFT often gives a metal weak moments that the real one lacks, so this one's may not be real."]}, "run_times": {"this_property": ["Our DFT code, r²SCAN single point with Bader charges (16 atoms, 192 k-points, spin-polarised): 2.6 min on 16 vCPUs (Intel Xeon)."]}}